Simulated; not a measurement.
{"material": "amorphous SiO₂/largely crystalline HfO₂ with an oxide layer of 75% Al and 25% Lu", "family": "dipole layers between amorphous silica and largely crystalline hafnia", "design": {"dopant": "Al", "codopant": "Lu", "share": 25}, "added_cations_1e14_per_cm2": {"Al": 5.44, "Lu": 1.81}, "method": "Learned potentials made this structure. NEP89 quenched the two films, and PET-MAD relaxed them, and then, with every mass set to 25 u, melted the middle of the stack at 5000 K, held it at 3200 K for 4.5 ps, cooled it to 1400 K in 9 ps and then to 100 K, and relaxed it. r²SCAN at 500 eV (PAW, Γ point, dipole correction) then relaxed it for up to 12 steps, towards 0.12 eV/Å. Atoms tagged 0 stayed where the potentials put them, and those tagged 2 moved as one body. The undoped stacks' and crystalline oxides' values were calculated beforehand in the DFT code, with the same PAW files. A threshold shift is the vacuum step of a blank, which is the same stack with a layer of HfO₂, less this stack's.", "check_against_measurements": "This method missed its check: for six elements, differences between mean shifts were 0.32 V off, where 0.25 was allowed and predicting no change gives 0.44. That supports a large change's direction, and not its size. The other quantities are unchecked. Measured with Al alone, in other stacks: +40 mV for each 10¹⁴/cm² (Suarez-Segovia et al., IEEE Electron Device Letters), and +0.12 V for 0.56 nm of its oxide (Zheng et al., IEEE Transactions on Electron Devices, 2022). No measured shift was compared for Lu.", "limits": "There is no silicon channel, gate metal or fixed charge, and the layer was put at the interface by hand. The potentials have no explicit long-range electrostatics. PET-MAD's energies favour large dipoles more than r²SCAN's do, so it probably exaggerates differences between layers. The slab's free faces can set its gap. The melt's height is fixed by an assumed volume for each oxide, which the added thickness mostly repeats.", "note": "This is one small glass. Its step scatters from glass to glass by 0.6 to 1.2 V, depending on the layer, so only the mean of many is a prediction. A state's shares are as the DFT code divides it among the atoms, and another division would give other shares.", "zero_of_the_shifts": "The blank only adds HfO₂ to HfO₂, which should shift nothing, yet its vacuum step lies 0.26 ± 0.05 V from that of the stack with no layer, for an unknown cause. So the zero of these shifts is unsure by about that much, and those from the blank were mostly more negative than the measured ones. This layer's mean shift is negative from the blank and positive from the stack with no layer, so the calculation doesn't show which way it moves a threshold.", "threshold_shift_of_all_cells_V": {"mean": -0.041, "standard_error": 0.077, "cells": 127, "mean_from_the_stack_with_no_layer": 0.223}, "r2SCAN": {"vacuum_step_hafnia_less_silica_eV": -2.458, "slab_gap_eV": 2.022, "highest_filled_state_shares": {"O": 0.94, "Si": 0.06, "Hf": 0.0, "Al": 0.0, "Lu": 0.0}, "lowest_empty_state_shares": {"O": 0.39, "Si": 0.0, "Hf": 0.61, "Al": 0.0, "Lu": 0.0}, "threshold_shift_V": 1.182, "largest_force_left_eV_per_angstrom": 0.757, "dopants": {"Al": {"effective_coordination_number": 4.21, "oxygen_bond_angstrom": 1.798, "share_of_its_oxygens_on_Si": 0.41, "share_of_its_oxygens_on_Hf": 0.53}, "Lu": {"effective_coordination_number": 4.54, "oxygen_bond_angstrom": 2.175, "share_of_its_oxygens_on_Si": 0.4, "share_of_its_oxygens_on_Hf": 0.6}}, "Si_O_Si_bridges": 42, "oxygens_on_one_Si": 12, "O_O_bonds": 0}, "structure_from_the_learned_potentials": {"cell_angstrom": [10.5, 10.5, 29.0], "elements": "O O O O O O Si O Si Si Si O O O O O Si Si Si O O O O O O Si Si Si O O O Si O O O O Si O O O O Si O O O O Si Si O O Si Si O O Si O O O O O Si Si Si Si O O O Si O O O Si O O Hf O O Hf Hf Hf O O O Hf O O O O Hf O O O Hf O O Hf O O O O Hf O Hf O O Hf O O O O O O Hf Hf Hf O Hf Hf O O O Hf Hf O Hf O O O Hf O Hf O O O O O O O O Hf Hf O O Hf O O O O O Al Lu O O Lu Al O Al Al O O Al Al O O", "tags": "01000110010010111010110110011101111010000110111101110000110000011010101022221112112112212212212122211122122221112211111112221112121121212122221111111111111111111111", "positions_angstrom": [[2.609, 7.785, 8.407], [4.544, 2.738, 17.369], [5.663, 5.964, 8.624], [4.306, 8.141, 6.458], [8.296, 1.01, 6.295], [4.901, 4.345, 12.743], [9.056, 4.52, 13.142], [8.242, 5.737, 7.619], [5.286, 4.387, 8.558], [5.753, 3.462, 16.542], [10.488, 8.053, 6.573], [6.395, 3.799, 7.548], [2.55, 2.772, 11.833], [2.153, 3.563, 5.839], [5.351, 4.018, 10.164], [1.126, 9.696, 9.725], [1.363, 3.955, 11.88], [8.825, 5.439, 6.132], [1.274, 8.142, 9.256], [3.838, 4.085, 7.896], [4.392, 1.212, 10.164], [10.481, 3.764, 12.766], [0.274, 1.742, 6.128], [6.293, 6.176, 11.671], [3.06, 7.898, 12.497], [6.728, 1.001, 6.625], [0.624, 3.317, 6.373], [2.982, 9.384, 13.156], [7.923, 6.892, 9.81], [0.6, 1.832, 10.073], [6.477, 1.127, 8.253], [5.59, 0.345, 9.393], [9.086, 5.157, 14.668], [6.617, 10.237, 10.502], [4.83, 1.778, 12.687], [6.797, 8.0, 7.643], [0.046, 3.325, 9.438], [1.538, 8.068, 6.055], [9.853, 0.628, 8.323], [2.889, 5.972, 6.383], [6.051, 10.086, 6.202], [2.524, 6.645, 11.603], [8.999, 3.479, 9.639], [4.785, 4.361, 5.479], [1.822, 9.411, 14.238], [0.991, 4.318, 10.373], [3.622, 1.528, 11.584], [10.477, 0.368, 9.768], [9.567, 6.902, 5.835], [8.804, 5.782, 12.138], [7.908, 9.909, 11.456], [7.769, 6.792, 11.398], [9.976, 4.324, 5.803], [4.895, 9.647, 8.523], [7.15, 6.618, 8.436], [6.222, 2.207, 5.642], [3.817, 6.015, 10.865], [1.388, 7.211, 10.6], [7.487, 4.775, 5.37], [0.604, 3.731, 7.927], [3.409, 4.463, 6.362], [5.507, 8.925, 7.205], [6.265, 3.812, 5.928], [5.104, 5.157, 11.314], [2.043, 5.35, 12.538], [0.049, 7.833, 8.224], [7.85, 3.403, 13.236], [2.859, 7.511, 6.823], [3.344, 2.603, 14.665], [9.984, 9.557, 6.224], [9.302, 10.322, 10.748], [9.77, 0.587, 6.716], [8.902, 3.613, 21.616], [1.91, 8.864, 21.623], [7.153, 10.277, 22.102], [3.653, 1.218, 23.631], [10.47, 4.644, 19.969], [1.736, 8.722, 19.495], [0.567, 5.724, 18.369], [5.404, 2.365, 23.204], [8.064, 7.166, 16.694], [0.153, 9.975, 20.002], [3.658, 8.909, 23.582], [7.478, 0.933, 18.123], [6.825, 9.209, 15.318], [1.906, 6.142, 21.814], [7.156, 6.468, 23.626], [8.944, 4.923, 17.907], [7.154, 5.027, 22.1], [1.905, 3.614, 21.619], [8.557, 9.652, 17.809], [5.408, 3.611, 21.618], [3.654, 10.277, 22.105], [6.111, 1.437, 14.64], [8.904, 8.862, 21.62], [7.201, 6.137, 18.209], [0.156, 6.468, 23.628], [5.403, 0.89, 21.816], [7.155, 1.219, 23.626], [9.759, 8.326, 15.265], [4.894, 9.107, 16.015], [0.464, 6.455, 16.489], [8.904, 2.365, 23.201], [3.656, 3.66, 23.576], [7.082, 2.619, 16.838], [1.907, 7.613, 23.206], [1.905, 0.892, 21.815], [0.154, 1.22, 23.629], [3.657, 6.466, 23.626], [4.147, 5.028, 19.544], [7.352, 7.582, 19.593], [2.121, 4.602, 17.849], [0.155, 10.278, 22.104], [3.655, 5.027, 22.1], [5.624, 8.84, 19.472], [3.534, 7.691, 16.207], [5.13, 3.308, 19.556], [2.231, 3.219, 16.363], [5.337, 7.379, 18.07], [4.403, 9.733, 13.986], [3.67, 9.592, 19.764], [5.406, 7.614, 23.202], [1.905, 2.364, 23.204], [0.154, 8.91, 23.579], [3.744, 5.944, 17.62], [3.415, 5.001, 15.736], [7.17, 4.836, 19.879], [8.905, 0.889, 21.814], [9.002, 8.837, 19.581], [5.403, 8.862, 21.617], [3.421, 0.709, 18.104], [7.205, 10.147, 19.926], [5.406, 6.139, 21.811], [0.498, 3.276, 15.642], [7.152, 8.91, 23.576], [1.978, 9.614, 17.75], [7.155, 3.661, 23.578], [2.317, 6.968, 18.674], [0.152, 3.661, 23.575], [0.155, 5.029, 22.101], [8.906, 7.614, 23.205], [8.906, 6.141, 21.814], [6.977, 2.297, 19.497], [8.775, 3.577, 19.491], [5.78, 4.905, 17.355], [7.769, 0.228, 12.821], [7.916, 8.323, 11.906], [2.909, 0.14, 12.104], [5.678, 3.858, 14.969], [7.347, 0.224, 14.454], [1.397, 8.444, 15.983], [1.922, 1.764, 17.608], [9.194, 2.044, 18.171], [9.144, 2.636, 16.025], [8.423, 9.017, 16.153], [8.556, 0.55, 15.709], [9.432, 6.581, 15.634], [4.027, 4.233, 14.295], [5.602, 10.133, 17.842], [3.961, 1.793, 19.704], [6.189, 2.874, 13.432], [4.352, 1.088, 14.427], [10.43, 7.51, 19.202], [3.938, 0.356, 16.089]]}, "structure_after_r2SCAN": {"cell_angstrom": [10.5, 10.5, 29.0], "elements": "O O O O O O Si O Si Si Si O O O O O Si Si Si O O O O O O Si Si Si O O O Si O O O O Si O O O O Si O O O O Si Si O O Si Si O O Si O O O O O Si Si Si Si O O O Si O O O Si O O Hf O O Hf Hf Hf O O O Hf O O O O Hf O O O Hf O O Hf O O O O Hf O Hf O O Hf O O O O O O Hf Hf Hf O Hf Hf O O O Hf Hf O Hf O O O Hf O Hf O O O O O O O O Hf Hf O O Hf O O O O O Al Lu O O Lu Al O Al Al O O Al Al O O", "tags": "01000110010010111010110110011101111010000110111101110000110000011010101022221112112112212212212122211122122221112211111112221112121121212122221111111111111111111111", "positions_angstrom": [[2.609, 7.785, 8.407], [5.063, 2.778, 17.274], [5.663, 5.964, 8.624], [4.306, 8.141, 6.458], [8.296, 1.01, 6.295], [5.049, 4.371, 12.673], [9.256, 4.567, 12.786], [8.242, 5.737, 7.619], [5.286, 4.387, 8.558], [6.154, 3.627, 16.414], [10.488, 8.053, 6.573], [6.395, 3.799, 7.548], [2.74, 2.8, 11.828], [2.153, 3.563, 5.839], [5.409, 4.019, 10.152], [1.166, 9.721, 9.692], [1.61, 4.0, 11.8], [8.825, 5.439, 6.132], [1.282, 8.16, 9.249], [3.838, 4.085, 7.896], [4.476, 1.242, 10.124], [10.693, 3.763, 12.645], [0.274, 1.742, 6.128], [6.412, 6.2, 11.646], [3.22, 7.949, 12.456], [6.728, 1.001, 6.625], [0.624, 3.317, 6.373], [3.196, 9.425, 13.14], [7.944, 7.029, 9.754], [0.674, 1.86, 10.036], [6.477, 1.127, 8.253], [5.632, 0.326, 9.384], [9.36, 5.189, 14.366], [6.676, 10.24, 10.489], [5.042, 1.802, 12.629], [6.797, 8.0, 7.643], [0.157, 3.41, 9.5], [1.538, 8.068, 6.055], [9.853, 0.628, 8.323], [2.889, 5.972, 6.383], [6.051, 10.086, 6.202], [2.642, 6.715, 11.567], [9.231, 3.732, 10.05], [4.785, 4.361, 5.479], [2.048, 9.476, 14.227], [1.321, 4.333, 10.277], [3.793, 1.561, 11.568], [10.533, 0.409, 9.745], [9.567, 6.902, 5.835], [8.965, 5.893, 11.943], [7.98, 9.967, 11.442], [7.838, 6.893, 11.328], [9.976, 4.324, 5.803], [4.895, 9.647, 8.523], [7.15, 6.618, 8.436], [6.222, 2.207, 5.642], [3.933, 6.082, 10.823], [1.457, 7.266, 10.616], [7.487, 4.775, 5.37], [0.604, 3.731, 7.927], [3.409, 4.463, 6.362], [5.507, 8.925, 7.205], [6.265, 3.812, 5.928], [5.206, 5.202, 11.266], [2.187, 5.409, 12.502], [0.049, 7.833, 8.224], [8.095, 3.41, 13.157], [2.859, 7.511, 6.823], [3.572, 2.662, 14.622], [9.984, 9.557, 6.224], [9.377, 10.358, 10.745], [9.77, 0.587, 6.716], [9.272, 3.686, 21.476], [2.28, 8.937, 21.483], [7.523, 10.351, 21.962], [4.023, 1.291, 23.49], [10.844, 4.731, 19.861], [2.074, 8.802, 19.386], [0.846, 5.822, 18.252], [5.774, 2.438, 23.064], [8.314, 7.025, 16.45], [0.51, 10.081, 19.871], [4.028, 8.982, 23.441], [8.047, 1.157, 17.697], [7.11, 9.293, 15.269], [2.276, 6.215, 21.674], [7.526, 6.542, 23.486], [9.302, 5.084, 17.883], [7.524, 5.1, 21.96], [2.275, 3.687, 21.479], [8.856, 9.663, 17.527], [5.778, 3.684, 21.477], [4.024, 10.35, 21.965], [6.307, 1.517, 14.625], [9.274, 8.935, 21.48], [7.513, 6.177, 18.147], [0.526, 6.541, 23.488], [5.773, 0.963, 21.676], [7.525, 1.292, 23.486], [9.994, 8.304, 15.084], [5.151, 9.147, 15.976], [0.761, 6.47, 16.325], [9.274, 2.438, 23.061], [4.026, 3.733, 23.435], [7.644, 3.057, 16.619], [2.277, 7.686, 23.066], [2.275, 0.965, 21.675], [0.524, 1.293, 23.488], [4.027, 6.54, 23.486], [4.527, 5.108, 19.401], [7.727, 7.7, 19.411], [2.425, 4.702, 17.777], [0.525, 10.352, 21.964], [4.025, 5.1, 21.96], [6.0, 8.983, 19.32], [3.758, 7.763, 16.111], [5.473, 3.335, 19.428], [2.457, 3.326, 16.307], [5.664, 7.526, 17.908], [4.641, 9.754, 13.921], [4.016, 9.682, 19.678], [5.776, 7.687, 23.062], [2.275, 2.438, 23.064], [0.524, 8.983, 23.439], [4.046, 6.03, 17.529], [3.682, 5.074, 15.663], [7.506, 4.901, 19.775], [9.275, 0.962, 21.673], [9.333, 9.036, 19.408], [5.773, 8.935, 21.477], [3.79, 0.768, 18.035], [7.592, 10.25, 19.779], [5.776, 6.212, 21.671], [0.672, 3.404, 15.727], [7.522, 8.984, 23.436], [2.33, 9.717, 17.67], [7.525, 3.735, 23.438], [2.613, 7.056, 18.566], [0.522, 3.734, 23.435], [0.524, 5.102, 21.961], [9.275, 7.687, 23.065], [9.276, 6.214, 21.674], [7.27, 2.418, 19.114], [9.146, 3.638, 19.354], [6.072, 5.087, 17.172], [7.867, 0.332, 12.783], [7.973, 8.388, 11.922], [3.087, 0.192, 12.113], [5.949, 3.952, 14.834], [7.564, 0.32, 14.439], [1.638, 8.514, 15.964], [2.327, 1.873, 17.542], [9.656, 2.048, 18.211], [9.27, 2.992, 15.166], [8.614, 8.739, 16.049], [8.726, 0.946, 15.586], [9.766, 6.548, 15.422], [4.272, 4.279, 14.257], [5.851, 10.215, 17.71], [4.281, 1.86, 19.637], [6.375, 2.9, 13.331], [4.56, 1.132, 14.388], [10.73, 7.662, 18.98], [4.181, 0.39, 15.998]]}, "run_times": ["melt and quench of 2 cells with the learned potential PET-MAD, 64 runs (164 atoms): 2,126 to 6,002 s each on 4 vCPUs (AMD EPYC, Intel Xeon).", "r²SCAN relaxation, 128 runs (164 atoms): 113 to 1,000 s each on 16 vCPUs (AMD EPYC, Intel Xeon).", "HSE06 single point, 4 runs (164 atoms): 379 to 558 s each on 16 vCPUs (AMD EPYC)."]}